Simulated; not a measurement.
{"formula": "Ca5Si3F", "space_group": "I4/mcm", "property": "Bader charges", "method": {"name": "r²SCAN, with Bader's analysis of the density", "program": "our DFT code", "known_error": "In our tests on over 100 crystals, our DFT code's and VASP's mean charges of an element differed by 0.01 e in the median, and by about 0.3 e at most, in perchlorates, where our DFT code's match a calculation with all the electrons."}, "notes": ["Sites are numbered by element in the order of the structure's list, and are given only where an element's atoms differ by 0.05 e or more.", "A Bader charge is not an oxidation state: in a salt it's usually smaller, and in an alloy it also counts how the atoms share the space.", "Our own script averages the atoms' charges, and gives any maximum of the density on a bond between two like atoms of a non-metal or metalloid to those atoms.", "Electrons between the atoms, as in an electride, count as an atom's unless the density has a maximum there."], "caution": "The crystal's structure or ground state is in some doubt; see the notes after the results.", "structure": {"cell": {"a": 7.638, "c": 14.628}, "sites": [["Ca", "4c", 0, 0, 0], ["Ca", "16l", 0.1664, 0.6664, 0.1501], ["Si", "4a", 0, 0, 0.25], ["Si", "8h", 0.3893, 0.8893, 0], ["F", "4b", 0, 0.5, 0.25]], "relaxed_in": "r²SCAN", "starting_structure": "a calculated one from the Alexandria database"}, "values": {"mean_charges_e": {"Ca": 1.37, "Si": -1.99, "F": -0.91}, "charges_of_unlike_sites_e": {"Ca1": 1.32, "Ca2": 1.39, "Si1": -2.49, "Si2": -1.74}, "mean_basin_volumes_Å3": {"Ca": 15.0, "Si": 41.2, "F": 14.5}}, "ground_state": {"method": "r²SCAN", "program": "our DFT code", "energy_above_hull_meV_per_atom": 6, "magnetic_order": "ferromagnetic"}, "notes_on_the_results": {"notes": ["The remaining notes are on the crystal's structure and ground state.", "DFT often gives a metal weak moments that the real one lacks, so this one's may not be real."]}, "run_times": {"this_property": ["Our DFT code, r²SCAN single point with Bader charges (18 atoms, 200 k-points, spin-polarised): 30 s on 16 vCPUs (AMD EPYC)."]}}